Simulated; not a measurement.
{"formula": "MoNi12Ge3", "space_group": "P4/mmm", "property": "plasma frequency and Fermi velocity", "method": {"name": "r²SCAN", "program": "The DFT code and BoltzTraP2 26.3.1", "known_error": "In our tests on 28 metals, its plasma frequencies missed the measured ones by 13% in the median and were mostly too high, most of all in the magnets Fe and FeSn, at 1.7 and 2.6 times the measured."}, "notes": ["BoltzTraP2 interpolated the bands from 735 irreducible k-points. The sums over the Fermi surface are at 300 K, without spin–orbit coupling. The plasma frequency is Drude's, unscreened. All electrons are taken to have one mean free path λ, which isn't calculated. Correlations that make electrons heavier are left out."], "values": {"plasma_frequency_eV": 2.37, "rms_fermi_velocity_1e5_m_per_s": 2.03, "resistivity_times_mean_free_path_1e-16_ohm_m2": 19.4, "lowest_plasma_frequency_eV": 1.43, "highest_plasma_frequency_eV": 2.72, "resistivity_times_mean_free_path_along_best_axis_1e-16_ohm_m2": 14.7, "resistivity_times_mean_free_path_along_worst_axis_1e-16_ohm_m2": 54.7}, "structure": {"cell": {"a": 3.549, "c": 14.201}, "sites": [["Mo", "1a", 0, 0, 0], ["Ni", "1c", 0.5, 0.5, 0], ["Ni", "1d", 0.5, 0.5, 0.5], ["Ni", "2h", 0.5, 0.5, 0.2508], ["Ni", "4i", 0, 0.5, 0.1261], ["Ni", "4i", 0, 0.5, 0.3758], ["Ge", "1b", 0, 0, 0.5], ["Ge", "2g", 0, 0, 0.2555]], "relaxed_in": "r²SCAN", "starting_structure": "a calculated one from the Alexandria database"}, "ground_state": {"method": "r²SCAN", "program": "dft", "energy_above_hull_meV_per_atom": 28, "magnetic_order": "none"}, "notes_on_the_results": {"notes": ["The plasma frequency is 2.72 eV in the ab plane and 1.43 along c, with a root mean square of 2.37. On their own k-mesh, these sums have 0.58 states per eV and atom at the Fermi level.", "The resistivity times λ is 14.7 × 10⁻¹⁶ Ω m² in the ab plane and 54.7 along c, with a harmonic mean of 19.4."]}, "run_times": {"this_property": ["r²SCAN single point with band energies, 8 runs (16 atoms, 256 k-points): from 8 s (bands at 56 k-points) to 55 s (bands at 320 k-points) on 16 vCPUs, summing to 3.3 min.", "BoltzTraP2, band interpolation and Boltzmann transport, 4 runs (16 atoms, 13 bands): from 4 s (56 irreducible k-points) to 8 s (735 irreducible k-points) on 4 vCPUs (AMD EPYC), summing to 22 s.", "Together these used 54 vCPU-minutes."]}}